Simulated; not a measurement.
{"formula": "Ca2AgBiS4", "space_group": "Fmm2", "property": "electronic permittivity and Born charges", "method": {"name": "HSE06 perturbation theory, with the ions held, on the structure from r²SCAN", "program": "dft", "known_error": "In our tests of HSE06 on 19 crystals without moments, the electronic permittivity was typically 2% from the measured one, and at worst 35% too low."}, "notes": ["The indices and the reflectance, at normal incidence, hold well below the gap and above the vibrations, and the polarisability is by Clausius and Mossotti's relation. A single permittivity is a mean over directions, and the single index and the reflectance follow from the mean electronic permittivity. The principal indices are listed lowest first, and the birefringence is their spread.", "Tensors have x along a and y in the plane of a and b, and a Born tensor is that of the atom at its site's listed position, with a row for each direction of the field. An element's sites are numbered in the structure's order.", "The structure's stability wasn't tested in HSE06.", "The remaining notes are on the crystal's structure and ground state.", "The ground state's two gaps alone don't show whether spin–orbit coupling has inverted the bands.", "r²SCAN puts Cu's and Ag's filled d levels too high, so such a compound's gap is typically 0.6 to 1.1 eV too narrow, and can close.", "With spin–orbit coupling a gap in r²SCAN is usually too narrow, unless the bands are inverted, so it needn't be nearer the real one than the gap without."], "caution": "Some of these results are doubtful; see the notes after them.", "values": {"electronic_permittivity": 8.37, "refractive_index": 2.89, "principal_refractive_indices": [2.761, 2.903, 3.01], "birefringence": 0.249, "reflectance_below_the_gap": 0.236, "electronic_polarisability_Å3_per_formula_unit": 31.3, "electronic_permittivity_tensor": [[9.06, 0, 0], [0, 7.63, 0], [0, 0, 8.43]], "born_charges_e": [{"site": "Ag", "mean": 1.69, "tensor": [[1.8, 0, 0], [0, 1.8, 0], [0, 0, 1.48]]}, {"site": "Ca", "mean": 2.25, "tensor": [[2.24, -0.29, 0], [-0.01, 2.23, 0], [0, 0, 2.27]]}, {"site": "Bi", "mean": 5.56, "tensor": [[5.92, 0, 0], [0, 5.46, 0], [0, 0, 5.3]]}, {"site": "S1", "mean": -2.62, "tensor": [[-2.1, 0, 0], [0, -3.67, 0.07], [0, 0.25, -2.11]]}, {"site": "S2", "mean": -3.25, "tensor": [[-4.01, 0, -2.13], [0, -2.18, 0], [-1.82, 0, -3.55]]}]}, "structure": {"cell": {"a": 8.003, "b": 11.466, "c": 8.03}, "sites": [["Ag", "4a", 0, 0, 0], ["Ca", "8b", 0.25, 0.25, 0.2178], ["Bi", "4a", 0, 0, 0.4846], ["S", "8c", 0, 0.2459, 0.4687], ["S", "8d", 0.2394, 0, 0.7117]], "relaxed_in": "r²SCAN", "starting_structure": "a calculated one from the Alexandria database"}, "ground_state": {"method": "r²SCAN", "program": "dft", "energy_above_hull_meV_per_atom": 13, "magnetic_order": "none"}, "notes_on_the_results": {"notes": ["The DFT code puts the error of ε∞ from its k-points at 0.2, or 2.4% of its mean, which is within the 5% that we allow.", "Where the gap without exact exchange is narrow or closed, as it is here, HSE06's electronic permittivity can be far off. In our test on PbS, as HSE06 relaxed it, it was 24% too low.", "Spin–orbit coupling more than halves the gap in r²SCAN, so these values, which leave it out, may be far off."]}, "run_times": {"this_property": ["HSE06 single point (8 atoms, 4×4×4 k-mesh): 39 s on 16 vCPUs (Intel Xeon).", "HSE06 DFPT permittivity and Born charges with their ground state (8 atoms, 4×4×4 k-mesh, 10×10×10 k-mesh for the field's response in a reduced basis, 3×3×3 k-mesh for the exact exchange in that response): 14 min on 32 vCPUs (Intel Xeon).", "Together these used 7.6 vCPU-hours."]}}